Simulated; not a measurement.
{"series": "Crystals in Pnma with 4 Ge, 4 Nb and 4 X in the primitive cell: Hall coefficients", "what_changes": "the element X, and at times its site or the structure's type", "about": "These values are gathered from the members' own records, and the series may have further members that aren't given here. A pair of members is compared in the methods that have both. The methods disagree on it if two put it in opposite orders, each by more than any stated margin, and it's otherwise too close to tell if one is within that margin. Signs are counted likewise. A percentage is null where the mean size is within the margin. Agreement between methods doesn't show that they're right.", "quantities": [{"quantity": "the mean weak-field Hall coefficient at 295 K, for equal mean free paths, in 1e-10 m³/C", "methods_and_checks": ["Plane-wave PAW DFT, on perfect crystals at zero pressure, some of which may really be disordered, or stable only at another pressure or temperature. The main method is r²SCAN. Every method takes the main one's 0 K lattice. The transport is semiclassical, and the scattering isn't calculated: all states are assumed to have equal paths. The mean is a third of the Hall tensor's trace, and is negative for electrons. Our Hall coefficients missed their lab check, which was fixed beforehand for equal paths. In 15 nonmagnetic compounds at room temperature, two of them silicides and none an aluminide, the main method's differed from the measured ones by a median 59%, with one sign wrong, and 5 of 14 elements' signs were wrong too. For equal times the compounds' differed by 57%, with no sign wrong. With the phonons' own scattering they differed by 39%, with no sign wrong, in the 14 that gave a value. Most of the measurements are of films or were read off figures, and three doubtful ones were left out. Other studies of three of our worst misses, which we looked for only afterwards, differ from those used by up to tenfold and lie nearer to ours, so these figures may overstate our errors up to twofold."], "members": [{"member": "NbNiGe (Pnma)", "note": "In HSE06 the program warned of a possible lower state, with a gap or unpaired spins, though true metals can get that warning too. None was searched for. In r²SCAN its bands' parts of the mean Hall coefficient for equal paths nearly cancel, so unequal scattering could change even its sign. In r²SCAN its ρλ differs 2.2-fold between directions, so a polycrystal's Hall coefficient can lie far from this mean.", "r²SCAN": -0.385, "PBEsol": 0.081, "LAK": -0.769, "HSE06": 0.43, "r²SCAN with spin–orbit coupling": -0.251}, {"member": "NbPtGe (Pnma)", "note": "In HSE06 the program warned of a possible lower state, with a gap or unpaired spins, though true metals can get that warning too. None was searched for.", "r²SCAN": -3.94, "PBEsol": -3.92, "LAK": -4.0, "HSE06": -4.48, "r²SCAN with spin–orbit coupling": -2.93}], "agreement": {"margin": 0.05, "all methods": {"on_each_member's_sign": {"agree": 1, "disagree": 1}, "on_each_pair's_order": {"agree": 1, "disagree": 0}}, "PBEsol against r²SCAN": {"on_each_member's_sign": {"agree": 1, "disagree": 1}, "on_each_pair's_order": {"agree": 1, "disagree": 0}, "mean_difference": 0.243, "mean_absolute_difference_as_percent_of_the_mean_size": 11.2, "mean_absolute_difference_in_changes_between_members_as_percent_of_their_mean_size": 12.5}, "LAK against r²SCAN": {"on_each_member's_sign": {"agree": 2, "disagree": 0}, "on_each_pair's_order": {"agree": 1, "disagree": 0}, "mean_difference": -0.222, "mean_absolute_difference_as_percent_of_the_mean_size": 10.3, "mean_absolute_difference_in_changes_between_members_as_percent_of_their_mean_size": 9.1}, "HSE06 against r²SCAN": {"on_each_member's_sign": {"agree": 1, "disagree": 1}, "on_each_pair's_order": {"agree": 1, "disagree": 0}, "mean_difference": 0.137, "mean_absolute_difference_as_percent_of_the_mean_size": 31.3, "mean_absolute_difference_in_changes_between_members_as_percent_of_their_mean_size": 38.1}, "r²SCAN with spin–orbit coupling against r²SCAN": {"on_each_member's_sign": {"agree": 2, "disagree": 0}, "on_each_pair's_order": {"agree": 1, "disagree": 0}, "mean_difference": 0.572, "mean_absolute_difference_as_percent_of_the_mean_size": 26.5, "mean_absolute_difference_in_changes_between_members_as_percent_of_their_mean_size": 24.6}}}, {"quantity": "the mean weak-field Hall coefficient at 295 K, for equal relaxation times, in 1e-10 m³/C", "methods_and_checks": ["Plane-wave PAW DFT, on perfect crystals at zero pressure, some of which may really be disordered, or stable only at another pressure or temperature. The main method is r²SCAN. Every method takes the main one's 0 K lattice. The transport is semiclassical, and the scattering isn't calculated: all states are assumed to have equal times. The mean is a third of the Hall tensor's trace, and is negative for electrons. Our Hall coefficients missed their lab check, which was fixed beforehand for equal paths. In 15 nonmagnetic compounds at room temperature, two of them silicides and none an aluminide, the main method's differed from the measured ones by a median 59%, with one sign wrong, and 5 of 14 elements' signs were wrong too. For equal times the compounds' differed by 57%, with no sign wrong. With the phonons' own scattering they differed by 39%, with no sign wrong, in the 14 that gave a value. Most of the measurements are of films or were read off figures, and three doubtful ones were left out. Other studies of three of our worst misses, which we looked for only afterwards, differ from those used by up to tenfold and lie nearer to ours, so these figures may overstate our errors up to twofold."], "members": [{"member": "NbNiGe (Pnma)", "note": "In HSE06 the program warned of a possible lower state, with a gap or unpaired spins, though true metals can get that warning too. None was searched for. In r²SCAN its bands' parts of the mean Hall coefficient for equal paths nearly cancel, so unequal scattering could change even its sign. In r²SCAN its ρλ differs 2.2-fold between directions, so a polycrystal's Hall coefficient can lie far from this mean.", "r²SCAN": -2.0, "PBEsol": -1.32, "LAK": -2.64, "HSE06": -0.788, "r²SCAN with spin–orbit coupling": -1.77}, {"member": "NbPtGe (Pnma)", "note": "In HSE06 the program warned of a possible lower state, with a gap or unpaired spins, though true metals can get that warning too. None was searched for.", "r²SCAN": -4.54, "PBEsol": -4.67, "LAK": -4.19, "HSE06": -4.78, "r²SCAN with spin–orbit coupling": -0.803}], "agreement": {"margin": 0.05, "all methods": {"on_each_member's_sign": {"agree": 2, "disagree": 0}, "on_each_pair's_order": {"agree": 0, "disagree": 1}}, "PBEsol against r²SCAN": {"on_each_member's_sign": {"agree": 2, "disagree": 0}, "on_each_pair's_order": {"agree": 1, "disagree": 0}, "mean_difference": 0.275, "mean_absolute_difference_as_percent_of_the_mean_size": 12.4, "mean_absolute_difference_in_changes_between_members_as_percent_of_their_mean_size": 31.9}, "LAK against r²SCAN": {"on_each_member's_sign": {"agree": 2, "disagree": 0}, "on_each_pair's_order": {"agree": 1, "disagree": 0}, "mean_difference": -0.145, "mean_absolute_difference_as_percent_of_the_mean_size": 15.1, "mean_absolute_difference_in_changes_between_members_as_percent_of_their_mean_size": 39.0}, "HSE06 against r²SCAN": {"on_each_member's_sign": {"agree": 2, "disagree": 0}, "on_each_pair's_order": {"agree": 1, "disagree": 0}, "mean_difference": 0.486, "mean_absolute_difference_as_percent_of_the_mean_size": 22.2, "mean_absolute_difference_in_changes_between_members_as_percent_of_their_mean_size": 57.2}, "r²SCAN with spin–orbit coupling against r²SCAN": {"on_each_member's_sign": {"agree": 2, "disagree": 0}, "on_each_pair's_order": {"agree": 0, "disagree": 1}, "mean_difference": 1.98, "mean_absolute_difference_as_percent_of_the_mean_size": 60.7, "mean_absolute_difference_in_changes_between_members_as_percent_of_their_mean_size": 138.1}}}, {"quantity": "the transverse magnetoresistance at 295 K, in 10 T and for a path of 10 nm, in %", "methods_and_checks": ["Plane-wave PAW DFT, on perfect crystals at zero pressure, some of which may really be disordered, or stable only at another pressure or temperature. The main method is r²SCAN. Every method takes the main one's 0 K lattice. The transport is semiclassical, and the scattering isn't calculated: all states are assumed to have equal paths. It's a mean over three axes at right angles, and has no lab check."], "members": [{"member": "NbNiGe (Pnma)", "note": "In HSE06 the program warned of a possible lower state, with a gap or unpaired spins, though true metals can get that warning too. None was searched for.", "r²SCAN": 2.1, "PBEsol": 2.1, "LAK": 2.1, "HSE06": 2.0, "r²SCAN with spin–orbit coupling": 2.9}, {"member": "NbPtGe (Pnma)", "note": "In HSE06 the program warned of a possible lower state, with a gap or unpaired spins, though true metals can get that warning too. None was searched for.", "r²SCAN": 2.7, "PBEsol": 2.9, "LAK": 2.6, "HSE06": 2.7, "r²SCAN with spin–orbit coupling": 3.8}], "agreement": {"margin": 0.01, "all methods": {"on_each_member's_sign": {"agree": 2, "disagree": 0}, "on_each_pair's_order": {"agree": 1, "disagree": 0}}, "PBEsol against r²SCAN": {"on_each_member's_sign": {"agree": 2, "disagree": 0}, "on_each_pair's_order": {"agree": 1, "disagree": 0}, "mean_difference": 0.1, "mean_absolute_difference_as_percent_of_the_mean_size": 4.2, "mean_absolute_difference_in_changes_between_members_as_percent_of_their_mean_size": 33.3}, "LAK against r²SCAN": {"on_each_member's_sign": {"agree": 2, "disagree": 0}, "on_each_pair's_order": {"agree": 1, "disagree": 0}, "mean_difference": -0.05, "mean_absolute_difference_as_percent_of_the_mean_size": 2.1, "mean_absolute_difference_in_changes_between_members_as_percent_of_their_mean_size": 16.7}, "HSE06 against r²SCAN": {"on_each_member's_sign": {"agree": 2, "disagree": 0}, "on_each_pair's_order": {"agree": 1, "disagree": 0}, "mean_difference": -0.05, "mean_absolute_difference_as_percent_of_the_mean_size": 2.1, "mean_absolute_difference_in_changes_between_members_as_percent_of_their_mean_size": 16.7}, "r²SCAN with spin–orbit coupling against r²SCAN": {"on_each_member's_sign": {"agree": 2, "disagree": 0}, "on_each_pair's_order": {"agree": 1, "disagree": 0}, "mean_difference": 0.95, "mean_absolute_difference_as_percent_of_the_mean_size": 39.6, "mean_absolute_difference_in_changes_between_members_as_percent_of_their_mean_size": 50.0}}}]}